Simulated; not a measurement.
{"formula": "Ni3Ir", "space_group": "Cmmm", "property": "magnetic moments under pressure", "method": {"name": "r²SCAN, from cells of slightly less and more volume with the shape and atoms relaxed, at 0 K", "program": "dft", "known_error": "In our tests of r²SCAN on three strongly magnetic metals, the net moment's fall with pressure was within 12% of the measured one in two of them, but three times too small in YFe₂, and in 29 crystals whose d ln m/d ln V was 1 or more, another meta-GGA found no magnetic order in half, and typically differed by a factor of two in the rest."}, "notes": ["The values leave out spin–orbit coupling.", "The remaining notes are on the crystal's structure and ground state.", "r²SCAN can give a metal moments that are too large, or that the real one lacks, and can choose the wrong order."], "structure": {"cell": {"a": 5.099, "b": 7.168, "c": 2.56}, "sites": [["Ni", "2a", 0, 0, 0], ["Ni", "4f", 0.25, 0.25, 0.5], ["Ir", "2b", 0.5, 0, 0]], "relaxed_in": "r²SCAN", "starting_structure": "a calculated one from the Alexandria database"}, "values": {"log_moment_slope_with_log_volume": 1.24, "hydrostatic_bulk_modulus_GPa": 245}, "ground_state": {"method": "r²SCAN", "program": "dft", "energy_above_hull_meV_per_atom": 25, "magnetic_order": "ferromagnetic"}, "notes_on_the_results": {"notes": ["With 2% less and more volume (steps of 0.02 in ln V), and the shape and atoms relaxed, in the same magnetic order, the pressure changes by +5.14 and −4.64 GPa, which is a bulk modulus of 245 GPa. Each 1% of volume changes a by 0.34%, b by 0.39% and c by 0.27%.", "The integral of the spin density's size, which is 0.75 μB per atom, changes by −2.48% when squeezed and by +2.50% when stretched, so d ln m/d ln V is 1.24. The net moment changes by −0.053 and +0.053 μB per formula unit.", "The remaining notes are on the crystal's structure and ground state.", "Another structure of this formula, one from Alexandria in space group Pnma, lies 10 meV per atom below the crystal."]}, "run_times": {"this_property": ["r²SCAN relaxation in a fixed cell, 8 runs (4 atoms, 4,394 k-points, spin-polarised, 1 step): 12 to 22 s each on 16 vCPUs, summing to 2.3 min."]}}